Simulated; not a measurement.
{"formula": "Tb3CuSiSe7", "space_group": "P6_3", "property": "relaxed structure and formation energy", "method": {"name": "r²SCAN", "program": "our DFT code", "known_error": "On compounds of trivalent lanthanides with 4f in the core in our tests, it missed measured volumes by 1.5% and five formation enthalpies by 0.1 eV per atom on average. Its competing phases and elements may have used any of our builds. Put on one zero, their energies agreed within 0.13 meV per atom in nine of ten, but about one magnetic run in fifty ended in another state."}, "notes": ["A learned potential took the relaxation's first steps, and DFT finished it. No distortion of lower symmetry was looked for, except any that an order of spins or orbitals brings, so the crystal may be unstable against one.", "The hull is built from a list of measured and predicted phases of these elements, in the same method. Most of those were relaxed by a learned potential and then loosely by DFT, which in a few left the potential's cell as it was.", "A label such as Se1 counts that element's sites, in the structure's order.", "Our list of phases has no other structure of this formula, so none was compared.", "Tb is calculated as trivalent, with its 4f electrons held in the core, so their moment and levels are left out. Its PAW file is pslibrary's, regenerated with an added f projector that was set by agreement with VASP.", "Holding 4f in the core leaves false steps in formation energy from one lanthanide to the next. The energy above the hull mostly cancels these steps. A frozen 4f shell overstates the lanthanides' contraction. In our r²SCAN tests against measured cells, insulators' volumes were typically 2% too large with Pr or Nd and 1 to 2% too small with Dy to Tm, against 0.5% too large with Y, La or Lu.", "r²SCAN puts Cu's and Ag's filled d levels too high, so such a compound's gap is typically 0.6 to 1.1 eV too narrow, and can close."], "structure": {"cell": {"a": 10.329, "c": 6.017}, "sites": [["Tb", "6c", 0.1328, 0.3562, 0], ["Cu", "2a", 0, 0, 0.452], ["Si", "2b", "1/3", "2/3", 0.5903], ["Se", "2b", "1/3", "2/3", 0.2162], ["Se", "6c", 0.0985, 0.2595, 0.468], ["Se", "6c", 0.1017, 0.5794, 0.7425]], "relaxed_in": "r²SCAN", "before_relaxation": {"source": "a calculated one from the Materials Project", "space_group": "P6_3", "cell": {"a": 10.323, "c": 6.021}, "sites": [["Tb", "6c", 0.1331, 0.3563, 0], ["Cu", "2a", 0, 0, 0.4528], ["Si", "2b", "1/3", "2/3", 0.5899], ["Se", "2b", "1/3", "2/3", 0.2159], ["Se", "6c", 0.099, 0.2597, 0.4677], ["Se", "6c", 0.1015, 0.579, 0.7423]]}}, "values": {"formation_energy_eV_per_atom": -1.552, "energy_above_hull_meV_per_atom": 0, "band_gap_eV": 1.82, "gap_is_direct": false, "least_direct_gap_eV": 2.06, "density_g_per_cm3": 6.7, "volume_Å3_per_atom": 23.16, "magnetic_order_without_4f_moments": "none", "dimensions_of_bonding": 3, "is_polar": true, "nearest_neighbours_Å": {"Si–Se": 2.25, "Cu–Se": 2.35, "Tb–Se": 2.87}, "neighbours": {"Tb": "8 Se at 2.87 to 3.32 Å and 1 Cu at 3.23 Å", "Cu": "3 Se at 2.35 Å, 2 Cu at 3.01 Å and 3 Tb at 3.23 Å [CuSe₃ trigonal plane]", "Si": "4 Se (1 at 2.25 and 3 at 2.28 Å) [SiSe₄ tetrahedron, angles 105 to 114°]", "Se1": "1 Si at 2.25 Å and 3 Tb at 3.10 Å", "Se2": "1 Cu at 2.35 Å and 4 Tb (3 at 2.87 to 2.95 and 1 at 3.32 Å)", "Se3": "1 Si at 2.28 Å and 3 Tb (1 at 2.93, 1 at 3.01 and 1 at 3.17 Å)"}, "shortest_distances_of_other_pairs_Å": {"Tb–Si": 3.74}, "lowest_mixture_of_other_formulas": [{"formula": "Tb2Se3", "space_group": "Fddd", "share_of_atoms": 0.625, "formation_energy_eV_per_atom": -2.201, "structure_is_by_analogy": true}, {"formula": "Cu3SiSe4", "space_group": "I-42m", "share_of_atoms": 0.191, "formation_energy_eV_per_atom": -0.36, "structure_is_from": "OQMD"}, {"formula": "SiSe2", "space_group": "P2_1/c", "share_of_atoms": 0.17, "formation_energy_eV_per_atom": -0.526, "structure_is_by_analogy": true}, {"formula": "Cu4Si", "space_group": "P2_13", "share_of_atoms": 0.015, "formation_energy_eV_per_atom": -0.081, "structure_is_from": "our own calculations"}], "energy_above_that_mixture_meV_per_atom": -17}, "measured": ["Measured: density 6.595 g/cm³ (hexagonal, calculated from X-ray cell)."], "notes_on_the_results": {"notes": ["Through its 8 Se, Tb shares faces with 2 Tb, edges with 4 Tb, 1 Cu and 1 Si, and corners with 6 Tb, 2 Cu and 2 Si. Through its 3 Se, Cu shares edges with 3 Tb, and corners with 6 Tb. Through its 4 Se, Si shares edges with 3 Tb, and corners with 6 Tb.", "The formation energy is relative to hcp Tb (taken without spin, though weak 5d moments would lower that metal by about 20 meV per atom in r²SCAN with 4f frozen), fcc Cu, diamond Si and trigonal Se.", "The SiSe₂ in the mixture lies 9 meV per atom below a measured form, which is in space group Ibam (COD 2107125).", "The relaxed crystal is itself among the listed phases, one from the Materials Project, and the Materials Project or the COD lists a sample in its space group.", "No moments survive from a start with parallel spins.", "The band gap is indirect, from a point near k = (0, 0, 0.24) to K. The least direct gap lies at a point near k = (0.33, 0.25, 0). Here k is in the reciprocal axes of the conventional cell."]}, "run_times": {"relaxation_and_ground_state": ["The learned potential PET-OMat, first guess at the structure, which DFT may not use (24 atoms): 8 s on 4 vCPUs (AMD EPYC).", "Our DFT code, r²SCAN single point (24 atoms, 36 k-points, spin-polarised): 75 s on 4 vCPUs (Intel Xeon).", "Our DFT code, r²SCAN single point (24 atoms, 96 k-points): 20 s on 16 vCPUs (AMD EPYC).", "Our DFT code, r²SCAN relaxation (24 atoms, 36 k-points, 8 steps): 23 s on 16 vCPUs (AMD EPYC).", "Our DFT code, r²SCAN single point with band energies, 3 runs (24 atoms, 36 k-points): from 18 s (bands at 14 k-points) to 28 s (bands at 22 k-points) on 16 vCPUs (AMD EPYC), summing to 70 s.", "Together these used 36 vCPU-minutes."]}}